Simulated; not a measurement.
{"formula": "Ti6O2N", "space_group": "Pnnm", "property": "orbital make-up of the electronic states", "method": {"name": "r²SCAN, with Löwdin's projections of the states", "program": "our DFT code", "known_error": "In our tests on 61 crystals, our DFT code and VASP agreed within 0.05 eV on a centre and 1 point on a share nine times in ten, but another choice of orbitals often changes a share by 10 to 60% of itself, and typically moves a centre by 0.1 eV, or by 0.3 for an early metal's d and 0.7 for a metal's p."}, "notes": ["Our DFT code projects the states on free atoms' orbitals, made orthogonal by Löwdin's method, and our own script averages over energy, so counts and shares are approximate.", "A shell's centre is the mean energy of the middle 80% of its filled states, over all its element's atoms, and its marks are the means around their 10% and 90% points. Its count includes its share of the bonds, so a formally empty shell has one too.", "What a shell has below the lowest energy that is counted, as in the 2s bands of N, O and F, is left out, so its count can be short.", "Energies are from the Fermi level, and states are counted down to −12 eV. A shell may have gaps between its marks, so its centre is a mean and needn't be a level. Weight in a distant band can pull a mark far out, and the centre too.", "Densities of states are of both spins, and are converged to about 5%, except beside narrow peaks and in dips. Those at the Fermi level are averaged over about 0.1 eV, so beside a steep edge they take in its tail.", "The rest of the states lies in shells that aren't named, such as most elements' outer s, or in no orbital, as between the atoms. Most metals' empty p shells aren't projected on, so their neighbours' counts and shares take in part of that weight."], "values": {"filled_shells": {"Ti 3d": {"electrons_per_atom": 2.8, "centre_eV": -1.74, "lower_mark_eV": -6.4, "upper_mark_eV": -0.3}, "O 2p": {"electrons_per_atom": 4.9, "centre_eV": -7.31, "lower_mark_eV": -8.0, "upper_mark_eV": -6.0}, "N 2p": {"electrons_per_atom": 4.2, "centre_eV": -5.21, "lower_mark_eV": -5.9, "upper_mark_eV": -4.0}}, "states_at_the_fermi_level_per_eV_per_atom": 0.45, "mean_states_per_eV_per_atom_in_ranges_from_the_fermi_level": {"−1.5 to 0 eV": 0.87, "−0.3 to 0 eV": 0.62, "0 to 0.3 eV": 0.41, "0 to 1.5 eV": 0.56}, "shares_at_the_fermi_level_percent": {"Ti 3d": 88, "O 2p": 2, "N 2p": 2, "the rest": 8}, "states_at_the_fermi_level_per_eV_per_atom_of_its_element": {"Ti 3d": 0.6, "O 2p": 0.051, "N 2p": 0.062}}, "structure": {"cell": {"a": 4.744, "b": 5.148, "c": 8.933}, "sites": [["Ti", "4g", 0.2611, 0.175, 0], ["Ti", "8h", 0.2471, 0.1628, 0.3327], ["O", "4e", 0, 0, 0.1605], ["N", "2c", 0, 0.5, 0]], "relaxed_in": "r²SCAN", "starting_structure": "a calculated one from the Alexandria database"}, "ground_state": {"method": "r²SCAN", "program": "our DFT code", "energy_above_hull_meV_per_atom": 11, "magnetic_order": "none"}, "notes_on_the_results": {"notes": ["Within 1.5 eV of the Fermi level the density of states, per eV and atom and averaged over about 0.1 eV, is highest (1.08) at −0.40 eV. It stays above half of that from −1.88 to −0.12 eV, which reaches beyond those 1.5 eV. Within 1.5 eV of the Fermi level it is lowest (0.35) at +0.45 eV."]}, "run_times": {"this_property": ["Our DFT code, r²SCAN single point with density of states (18 atoms, 224 k-points, 1,456-point k-mesh for the density of states): 45 s on 16 vCPUs (AMD EPYC)."]}}